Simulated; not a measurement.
{"formula": "Hf2NbFe", "space_group": "P4/mmm", "property": "electric field gradients and quadrupole couplings", "method": {"name": "r²SCAN", "program": "dft", "known_error": "In our tests on 74 crystals, none a known magnet or with a U, 83 quadrupole couplings lay typically 10% from the measured ones, but small ones can be far off, and in four salts with nearly degenerate d orbitals Fe's Mössbauer splittings were mostly 1.6 to 3 times too large."}, "notes": ["The gradients are for atoms at rest. Vzz is the tensor's principal value of largest size. A coupling is the size of eQVzz/h, for the isotope's tabulated quadrupole moment Q (Stone, IAEA, INDC(NDS)-0833, 2021).", "Spin–orbit coupling is left out, which can move the gradients at and beside Hf. In our tests it moved some heavy elements' by next to nothing, and Bi's in Bi₂Se₃ by over half.", "The gradients are those of the magnetic state, whose order, uneven filling of the orbitals or slight distortion can give a site a gradient or an asymmetry that the structure's symmetry forbids. Where it makes a site's atoms differ, the largest is given. An NQR line leaves out the hyperfine field of that order, which would split it.", "The remaining notes are on the crystal's structure and ground state.", "r²SCAN puts the magnetic metals Cr, Fe and Co too low in energy beside many of their compounds, so one that has been made can seem unstable, most of all where that element is among its competing phases.", "r²SCAN can give a metal moments that are too large, or that the real one lacks, and can choose the wrong order."], "caution": "Some of these results are doubtful; see the notes after them.", "values": {"sites": {"Hf": {"Vzz_1e21_V_per_m2": 2.36, "asymmetry": 0.0, "isotope": "177Hf", "quadrupole_coupling_size_MHz": 192, "highest_NQR_line_MHz": 41.2}, "Nb": {"Vzz_1e21_V_per_m2": -0.15, "asymmetry": 0.0, "Vzz_axis": "along c", "isotope": "93Nb", "quadrupole_coupling_size_MHz": 1.13, "highest_NQR_line_MHz": 0.189}, "Fe": {"Vzz_1e21_V_per_m2": 0.03}}}, "structure": {"cell": {"a": 3.166, "c": 7.132}, "sites": [["Hf", "2g", 0, 0, 0.284], ["Nb", "1c", 0.5, 0.5, 0], ["Fe", "1d", 0.5, 0.5, 0.5]], "relaxed_in": "r²SCAN", "starting_structure": "a calculated one from the Alexandria database"}, "ground_state": {"method": "r²SCAN", "program": "dft", "energy_above_hull_meV_per_atom": 98, "magnetic_order": "ferromagnetic"}, "notes_on_the_results": {"notes": ["By Löwdin's projections, Nb's d orbitals hold 4.44 electrons, and dxy + dx²−y² − (dxz + dyz)/2 − dz² is −0.11, with z along the axis of Vzz. These counts move charge from anions to cations, so they compare only between sites with like neighbours, and to about 0.03 electron. A positive imbalance makes Vzz more positive, but uneven p orbitals, which aren't counted, often outweigh it.", "At Hf and Fe, a coarser mesh of k-points may change the gradient by up to a quarter, or by 0.04 × 10²¹ V/m² where it is small.", "At Fe the asymmetry comes out as 0.00. Only Vzz is given as a value, and it shows only that the gradient is near zero, since in a metal so small a one may be mostly the k-mesh's noise."]}, "run_times": {"this_property": ["r²SCAN single point with electric field gradients, 2 runs (4 atoms, spin-polarised): 53 s (5,184 k-points) and 1.9 min (13,750 k-points) on 16 vCPUs (AMD EPYC).", "r²SCAN single point (4 atoms, 3,600 k-points, spin-polarised): 2.1 min on 4 vCPUs (AMD EPYC).", "Together these used 54 vCPU-minutes."]}}